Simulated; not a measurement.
{"formula": "La12MgCu5", "space_group": "Immm", "property": "electric field gradients and quadrupole couplings", "method": {"name": "r²SCAN", "program": "dft", "known_error": "In our tests on 74 crystals, 83 quadrupole couplings of various elements lay typically 10% from the measured ones, and within 25% four times in five, though small ones can be far off."}, "notes": ["The gradients are for atoms at rest. Vzz is the tensor's principal value of largest size. A coupling is the size of eQVzz/h, for the isotope's tabulated quadrupole moment Q (Stone, IAEA, INDC(NDS)-0833, 2021). A site's number counts its element's sites in the structure's order.", "At La1, La2, La3 and Mg, a coarser mesh of k-points may change the gradient by up to a quarter, or by 0.04 × 10²¹ V/m² where it is small."], "caution": "Some of these results are doubtful; see the notes after them.", "values": {"sites": {"La1": {"Vzz_1e21_V_per_m2": 8.79, "asymmetry": 0.62, "isotope": "139La", "quadrupole_coupling_size_MHz": 43.8, "highest_NQR_line_MHz": 8.99}, "La2": {"Vzz_1e21_V_per_m2": -4.36, "asymmetry": 0.82, "isotope": "139La", "quadrupole_coupling_size_MHz": 21.7, "highest_NQR_line_MHz": 4.32}, "La3": {"Vzz_1e21_V_per_m2": -7.37, "asymmetry": 0.56, "isotope": "139La", "quadrupole_coupling_size_MHz": 36.7, "highest_NQR_line_MHz": 7.61}, "Mg": {"Vzz_1e21_V_per_m2": 0.18, "asymmetry": 0.0, "isotope": "25Mg", "quadrupole_coupling_size_MHz": 0.876, "highest_NQR_line_MHz": 0.263}, "Cu1": {"Vzz_1e21_V_per_m2": -3.18, "asymmetry": 0.03, "Vzz_axis": "along a", "isotope": "63Cu", "quadrupole_coupling_size_MHz": 16.9, "highest_NQR_line_MHz": 8.46}, "Cu2": {"Vzz_1e21_V_per_m2": 1.4, "asymmetry": 0.71, "Vzz_axis": "along c", "isotope": "63Cu", "quadrupole_coupling_size_MHz": 7.43, "highest_NQR_line_MHz": 4.01}, "Cu3": {"Vzz_1e21_V_per_m2": 5.32, "asymmetry": 0.39, "Vzz_axis": "along a", "isotope": "63Cu", "quadrupole_coupling_size_MHz": 28.3, "highest_NQR_line_MHz": 14.5}}}, "structure": {"cell": {"a": 9.681, "b": 10.295, "c": 10.989}, "sites": [["La", "8l", 0, 0.1877, 0.2829], ["La", "8m", 0.3102, 0, 0.177], ["La", "8n", 0.2122, 0.3233, 0], ["Mg", "2a", 0, 0, 0], ["Cu", "2c", 0.5, 0.5, 0], ["Cu", "4h", 0, 0.3615, 0.5], ["Cu", "4j", 0.5, 0, 0.3838]], "relaxed_in": "r²SCAN", "starting_structure": "a calculated one from the Alexandria database"}, "ground_state": {"method": "r²SCAN", "program": "dft", "energy_above_hull_meV_per_atom": 37, "magnetic_order": "none"}, "notes_on_the_results": {"notes": ["By Löwdin's projections, Cu1's d orbitals hold 9.70 electrons, and dxy + dx²−y² − (dxz + dyz)/2 − dz² is −0.02, with z along the axis of Vzz; Cu2's d orbitals hold 9.65 electrons, and dxy + dx²−y² − (dxz + dyz)/2 − dz² is +0.03, with z along the axis of Vzz; Cu3's d orbitals hold 9.66 electrons, and dxy + dx²−y² − (dxz + dyz)/2 − dz² is +0.02, with z along the axis of Vzz. These counts move charge from anions to cations, so they compare only between sites with like neighbours, and to about 0.03 electron. A positive imbalance makes Vzz more positive, but uneven p orbitals, which aren't counted, often outweigh it.", "Where the asymmetry is near 1, Vzz's sign and axis say little."]}, "run_times": {"this_property": ["r²SCAN single point with electric field gradients, 2 runs (18 atoms): 42 s (7×7×7 k-mesh) and 51 s (192 k-points) on 16 vCPUs.", "r²SCAN single point (18 atoms, 192 k-points): 30 s on 16 vCPUs (AMD EPYC).", "Together these used 33 vCPU-minutes."]}}